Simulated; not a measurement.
{"formula": "Y4AuPTe2", "space_group": "P2/m", "property": "Bader charges", "method": {"name": "r²SCAN+rVV10, with Bader's analysis of the density", "program": "our DFT code", "known_error": "In our tests on over 100 crystals, our DFT code's and VASP's mean charges of an element differed by 0.01 e in the median, and by about 0.3 e at most, in perchlorates, where our DFT code's match a calculation with all the electrons."}, "notes": ["A Bader charge is not an oxidation state: in a salt it's usually smaller, and in an alloy it also counts how the atoms share the space.", "Our own script averages the atoms' charges, and gives any maximum of the density on a bond between two like atoms of a non-metal or metalloid to those atoms.", "Electrons between the atoms, as in an electride, count as an atom's unless the density has a maximum there.", "The values leave out spin–orbit coupling."], "structure": {"cell": {"a": 7.376, "b": 4.123, "c": 7.39, "beta": 108.48}, "sites": [["Y", "2m", 0.2174, 0, 0.7306], ["Y", "2n", 0.2202, 0.5, 0.2466], ["Au", "1a", 0, 0, 0], ["P", "1f", 0, 0.5, 0.5], ["Te", "1e", 0.5, 0.5, 0], ["Te", "1g", 0.5, 0, 0.5]], "relaxed_in": "r²SCAN+rVV10", "starting_structure": "a calculated one from the Alexandria database"}, "values": {"mean_charges_e": {"Y": 1.75, "Au": -2.09, "P": -2.04, "Te": -1.43}, "mean_basin_volumes_Å3": {"Y": 16.2, "Au": 36.4, "P": 32.1, "Te": 39.9}}, "ground_state": {"method": "r²SCAN+rVV10", "program": "our DFT code", "energy_above_hull_meV_per_atom": 73, "magnetic_order": "none"}, "run_times": {"this_property": ["Our DFT code, r²SCAN+rVV10 single point with Bader charges (8 atoms, 420 k-points): 27 s on 16 vCPUs (Intel Xeon)."]}}